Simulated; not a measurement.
{"formula": "V2FePt9", "space_group": "P4/mmm", "property": "relaxed structure and formation energy", "method": {"name": "r²SCAN", "program": "our DFT code", "known_error": "On magnetic metals in our tests, it missed measured formation enthalpies by 0.08 eV per atom and volumes by 2% on average. Its competing phases and elements may have used any of our builds. Put on one zero, their energies agreed within 0.13 meV per atom in nine of ten, but about one magnetic run in fifty ended in another state."}, "notes": ["A learned potential took the relaxation's first steps, and DFT finished it. No distortion of lower symmetry was looked for, except any that an order of spins or orbitals brings, so the crystal may be unstable against one.", "The values with spin–orbit coupling rest on a further run, with no atom moved and the spins started along c. All the others leave it out. In our tests on six compounds, our DFT code and VASP differed by 0.01 eV per atom on average in the coupling's effect on the formation energy.", "The hull is built from a list of measured and predicted phases of these elements, in the same method. Most of those were relaxed by a learned potential and then loosely by DFT, which in a few left the potential's cell as it was.", "In our tests the cohesive energies of 22 transition metals missed by 0.4 eV per atom on average, and a compound carries its elements' errors in proportion.", "The states at the Fermi level are averaged over about 0.1 eV.", "A label such as Pt1 counts that element's sites, in the structure's order.", "The formation energy is relative to bcc V, ferromagnetic bcc Fe and fcc Pt.", "Our list of phases has no other structure of this formula, so none was compared.", "r²SCAN puts the magnetic metals Cr, Fe and Co too low in energy beside many of their compounds, so one that has been made can seem unstable, most of all where that element is among its competing phases. In our tests, the formation energies of CoSb, Co₂P, Zr₂Co, HfCo₂, FeGe, FeSi and Cr₃Si lay about 0.1 to 0.2 eV per atom above measured ones, but those of Pt's alloys with Cr or Fe (CrPt₃, FePt, FePt₃ and Fe₃Pt) lay about as far below.", "r²SCAN can give a metal moments that are too large, or that the real one lacks, and can choose the wrong order."], "caution": "Some of these results are doubtful; see the notes after them.", "structure": {"cell": {"a": 3.885, "c": 11.734}, "sites": [["V", "2g", 0, 0, 0.3297], ["Fe", "1a", 0, 0, 0], ["Pt", "1c", 0.5, 0.5, 0], ["Pt", "2e", 0, 0.5, 0.5], ["Pt", "2h", 0.5, 0.5, 0.3341], ["Pt", "4i", 0, 0.5, 0.1678]], "relaxed_in": "r²SCAN", "before_relaxation": {"source": "a calculated one from the Alexandria database", "space_group": "P4/mmm", "cell": {"a": 3.915, "c": 11.775}, "sites": [["V", "2g", 0, 0, 0.3299], ["Fe", "1a", 0, 0, 0], ["Pt", "1c", 0.5, 0.5, 0], ["Pt", "2e", 0, 0.5, 0.5], ["Pt", "2h", 0.5, 0.5, 0.3343], ["Pt", "4i", 0, 0.5, 0.1682]]}}, "values": {"formation_energy_eV_per_atom": -0.45, "energy_above_hull_meV_per_atom": 0, "cohesive_energy_eV_per_atom": 5.88, "band_gap_eV": 0.0, "states_at_fermi_level_per_eV_per_atom": 0.71, "unenhanced_sommerfeld_coefficient_mJ_per_K2_per_mol_of_atoms": 1.68, "density_g_per_cm3": 17.94, "volume_Å3_per_atom": 14.76, "magnetic_order": "antiferromagnetic", "kind_of_order_is_decided_in_this_method": false, "net_moment_μB_per_formula_unit": 0.0, "formation_energy_with_spin_orbit_eV_per_atom": -0.434, "band_gap_with_spin_orbit_eV": 0.0, "states_at_fermi_level_with_spin_orbit_per_eV_per_atom": 0.72, "dimensions_of_bonding": 3, "is_polar": false, "nearest_neighbours_Å": {"V–Pt": 2.72, "Fe–Pt": 2.75, "Pt–Pt": 2.75}, "neighbours": {"V": "12 Pt (4 at 2.72, 4 at 2.75 and 4 at 2.79 Å) [cuboctahedron]", "Fe": "12 Pt (4 at 2.75 and 8 at 2.77 Å) [cuboctahedron]", "Pt1": "4 Fe at 2.75 Å and 8 Pt at 2.77 Å [cuboctahedron]", "Pt2": "8 Pt at 2.75 Å and 4 V at 2.79 Å [cuboctahedron]", "Pt3": "4 V at 2.75 Å and 8 Pt at 2.75 Å [cuboctahedron]", "Pt4": "2 V at 2.72 Å, 8 Pt (6 at 2.75 and 2 at 2.77 Å) and 2 Fe at 2.77 Å [cuboctahedron]"}, "shortest_distances_of_other_pairs_Å": {"V–Fe": 3.87, "V–V": 3.88, "Fe–Fe": 3.88}, "lowest_mixture_of_other_formulas": [{"formula": "VPt3", "space_group": "Pm-3m", "share_of_atoms": 0.667, "formation_energy_eV_per_atom": -0.524, "structure_is_from": "the Materials Project"}, {"formula": "FePt3", "space_group": "Pm-3m", "share_of_atoms": 0.333, "formation_energy_eV_per_atom": -0.297, "structure_is_from": "the Materials Project"}], "energy_above_that_mixture_meV_per_atom": -1}, "notes_on_the_results": {"notes": ["The magnetic order is undecided, since the lowest states are too close to rank with confidence."]}, "run_times": {"relaxation_and_ground_state": ["The learned potential PET-OMat, first guess at the structure, which DFT may not use (12 atoms): 7 s on 4 vCPUs (Intel Xeon).", "Our DFT code, r²SCAN single point, 6 runs (12 atoms): from 12 s (50 k-points, spin-polarised) to 48 s (256 k-points, spin-polarised, light settings) on 4 vCPUs (AMD EPYC), summing to 2.5 min.", "Our DFT code, r²SCAN single point, 16 runs (spin-polarised): from 14 s (24 atoms, 128 k-points, light settings) to 1.8 min (48 atoms, 162 k-points) on 16 vCPUs (AMD EPYC), summing to 8.6 min.", "Our DFT code, r²SCAN relaxation, 5 runs (spin-polarised, 4 steps): from 15 s (12 atoms, 200 k-points) to 1.8 min (48 atoms, 98 k-points) on 16 vCPUs (AMD EPYC), summing to 4.0 min.", "Our DFT code, r²SCAN single point with band energies (24 atoms, 324 k-points, bands at 77 k-points, spin-polarised): 65 s on 16 vCPUs (AMD EPYC).", "Our DFT code, r²SCAN single point with density of states (24 atoms, 98 k-points, 784-point k-mesh for the density of states, spin-polarised): 47 s on 16 vCPUs (AMD EPYC).", "Our DFT code, r²SCAN+SOC single point with density of states (24 atoms, 98 k-points, 784-point k-mesh for the density of states): 2.7 min on 16 vCPUs (AMD EPYC).", "Together these used 4.8 vCPU-hours."]}}